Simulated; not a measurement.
{"formula": "BiFe(BO3)2", "space_group": "R-3", "property": "lattice thermal conductivity", "of": {"temperature_K": 600}, "method": {"name": "the phonons' Boltzmann equation with three-phonon, four-phonon and isotope scattering but none by spins, and wave-like tunnelling between branches, on forces from r²SCAN+U", "program": "The DFT code, phono3py 4.13 and FourPhonon 1.3, with our own scripts for the force constants", "known_error": "In our test of r²SCAN near 300 K on 7 crystals with such strongly damped phonons, it was typically a factor of 1.4 from the measured value, and mostly too low. None of those was a metal or a magnet, or held hydrogen."}, "notes": ["The crystal is taken as perfectly ordered, and any mixing of its elements on one kind of site, as in a solid solution, would usually lower the conductivity, and greatly if their masses differ widely.", "The conductivity is a mean over directions, for the perfect lattice as it is at 0 K, whether or not that survives to this temperature.", "The force constants were fitted to the forces in 70 randomly displaced supercells, with Born charges found by perturbation theory with PBEsol+U, on the crystal as relaxed in that, with a U of 3.5 eV on Fe.", "The strongest bonds set the cubic forces' share, which says little of a loosely held atom.", "The carriers' medians are weighted by the heat that each mode carries, and that of the free path needn't be the product of the other two. These medians follow whichever modes still carry the heat, so more scattering can raise them.", "Branches are counted from the lowest at each wavevector.", "The phonons' mesh has 1,089 wavevectors, and a listed mode's share of the heat is that of all its equivalent wavevectors together. The modes nearest Γ also stand for the longer waves that the mesh misses, so their shares, and those of the lowest frequencies, depend on the mesh.", "Tunnelling between branches is in the conductivity, and is left out of the shares of the heat and of the medians.", "The heat capacity and the diffusivity too are the vibrations' alone.", "Wavevectors q are in the reciprocal axes of the conventional cell.", "The vibrations are calculated without spin–orbit coupling, which can shift them with such heavy atoms.", "The remaining notes are on the crystal's structure and ground state.", "In our tests on oxides, the gap in r²SCAN with a U missed measured ones by 0.5 eV on average, and was about as often too wide as too narrow.", "r²SCAN+U can choose the wrong magnetic order, or give one to a crystal that really has none."], "caution": "Some of these results are doubtful; see the notes after them.", "structure": {"cell": {"a": 4.875, "c": 15.823}, "sites": [["Bi", "3a", 0, 0, 0], ["Fe", "3b", 0, 0, 0.5], ["B", "6c", 0, 0, 0.2399], ["O", "18f", 0.0331, 0.4069, 0.9089]], "relaxed_in": "r²SCAN+U (U = 2.5 eV on Fe)", "starting_structure": "a calculated one, made by putting other elements into a structure from the Materials Project or the Crystallography Open Database and relaxing it with the learned potential PET-OMat"}, "values": {"conductivity_W_per_m_K": 2.7, "conductivity_by_axis_W_per_m_K": {"a": 2.9, "b": 2.9, "c": 2.3}, "isotopically_pure_conductivity_W_per_m_K": 2.7, "conductivity_in_100_nm_grains_W_per_m_K": 2.3, "conductivity_by_axis_within_one_100_nm_grain_W_per_m_K": {"a": 2.5, "b": 2.5, "c": 1.9}, "frequency_below_which_heat_is_carried_in_100_nm_grains_cm-1": {"50%": 75, "90%": 296}, "percent_of_heat_by_the_lowest_three_branches_in_100_nm_grains": 59, "lattice_thermal_diffusivity_mm2_per_s": 0.83, "isochoric_heat_capacity_MJ_per_m3_K": 3.27, "heat_carriers": {"median_free_path_nm": 9.5, "median_speed_km_per_s": 2.8, "median_lifetime_ps": 3.3, "percent_of_heat_capacity_that_carries_half_the_heat": 0.73}, "frequency_below_which_heat_is_carried_cm-1": {"50%": 59, "90%": 263}, "percent_of_heat_by_frequency_cm-1": {"0 to 50": 38, "50 to 100": 28, "100 to 150": 5, "150 to 200": 10, "200 to 250": 7, "250 to 300": 3, "300 to 350": 2, "350 to 400": 2, "over 400": 4}, "percent_of_heat_by_branch": {"1": 24, "2": 23, "3": 19, "4": 3, "5": 5, "6": 5, "7 to 30": 21}, "modes_that_carry_the_most_heat": [{"branch": 2, "at": "q = (1/11, 0, 0)", "equivalent_wavevectors": 6, "frequency_cm-1": 29, "speed_km_per_s": 4.0, "lifetime_ps": 22, "percent_of_heat": 6.7}, {"branch": 3, "at": "q = (1/11, 0, 0)", "equivalent_wavevectors": 6, "frequency_cm-1": 51, "speed_km_per_s": 6.5, "lifetime_ps": 6.3, "percent_of_heat": 4.9}, {"branch": 2, "at": "q = (1/11, 0, 1/3)", "equivalent_wavevectors": 6, "frequency_cm-1": 30, "speed_km_per_s": 3.1, "lifetime_ps": 24, "percent_of_heat": 3.9}, {"branch": 3, "at": "q = (0, 0, 1/3)", "equivalent_wavevectors": 2, "frequency_cm-1": 38, "speed_km_per_s": 5.3, "lifetime_ps": 20, "percent_of_heat": 3.7}, {"branch": 1, "at": "q = (1/11, 0, 1/3)", "equivalent_wavevectors": 6, "frequency_cm-1": 28, "speed_km_per_s": 3.0, "lifetime_ps": 25, "percent_of_heat": 3.5}, {"branch": 1, "at": "q = (1/11, 0, 0)", "equivalent_wavevectors": 6, "frequency_cm-1": 21, "speed_km_per_s": 3.1, "lifetime_ps": 17, "percent_of_heat": 3.0}, {"branch": 1, "at": "q = (0, 1/11, 1/3)", "equivalent_wavevectors": 6, "frequency_cm-1": 31, "speed_km_per_s": 3.1, "lifetime_ps": 17, "percent_of_heat": 2.7}, {"branch": 3, "at": "q = (0, 1/11, 1/3)", "equivalent_wavevectors": 6, "frequency_cm-1": 59, "speed_km_per_s": 5.3, "lifetime_ps": 4.3, "percent_of_heat": 2.0}], "heat_capacity_weighted_anharmonic_linewidth_percent_of_frequency": 5.2, "cubic_forces_at_classical_thermal_displacements_percent_of_harmonic": 20, "four_phonon_percent_of_heat_carrying_phonons_scattering": 15, "tunnelling_percent_of_conductivity": 25}, "ground_state": {"method": "r²SCAN+U", "program": "dft", "energy_above_hull_meV_per_atom": 11, "magnetic_order": "antiferromagnetic"}, "notes_on_the_results": {"notes": ["The forces are those of the antiferromagnetic state that was calculated, at 0 K. Its spins then have less symmetry than the crystal, so the fit averages the force constants over their domains, and misses the harmonic forces by 1.1%. Heat that the spins carry is left out, and so is their scattering of phonons. That scattering would lower the lattice's part, above all where the spins are disordered. In our test at 300 K, MnF₂, MnO and MnTe, and NiO and Fe₂O₃ with a U, came out at 0.7 to 1.4 times their measured conductivities, but Cr₂O₃ at 3.4 times.", "The conductivity would be 14% higher without four-phonon scattering, and unchanged in the relaxation-time approximation.", "Our own correction for the longest sound waves, which phono3py's mesh samples poorly, gives 11% of the conductivity.", "The grains' walls are taken to scatter every phonon. The conductivity in grains includes 0.68 W/(m K) of tunnelling, which was calculated again with the walls' scattering added to the modes' widths. The values by axis within one grain include tunnelling.", "Tunnelling isn't calculated again for the mean values without four-phonon scattering and with one isotope of each element, but is held at 0.68 W/(m K).", "By the fitted force constants, the lowest optical mode at Γ is 115 cm⁻¹, moving the atoms mostly perpendicular to c, with 42% of its kinetic energy on Bi, 34% on O and 18% on Fe; and the lowest mode of the waves that double the cell, at q = (0, 1/2, 1), is 52 cm⁻¹, moving the atoms mostly perpendicular to c, with 69% of its kinetic energy on Bi, 18% on O and 11% on Fe. A mode can be low because its atoms are heavy, so these shares needn't show which atom is held most loosely.", "At 600 K its phonons are strongly damped. Heat then also shifts their frequencies, which is left out, and can change the value by a third or more.", "A separate calculation of its harmonic spectrum, by frozen waves, found no imaginary mode at its own wavevectors."]}, "run_times": {"this_property": ["Drawing of randomly displaced supercells: 2 s on 4 vCPUs (AMD EPYC).", "r²SCAN+U single point, 74 runs (spin-polarised): from 6 s (60 atoms, 4 k-points) to 71 s (100 atoms, 4 k-points) on 16 vCPUs (AMD EPYC), summing to 29 min.", "PBEsol+U single point (20 atoms, 40 k-points, spin-polarised): 12 s on 4 vCPUs (AMD EPYC).", "PBEsol+U single point (20 atoms, 192 k-points, spin-polarised): 17 s on 16 vCPUs (AMD EPYC).", "PBEsol+U relaxation (20 atoms, 40 k-points, spin-polarised, 5 steps): 11 s on 16 vCPUs (AMD EPYC).", "PBEsol+U single point with band energies, 2 runs (20 atoms, 192 k-points, spin-polarised): 19 s (bands at 46 k-points) and 30 s (bands at 186 k-points) on 16 vCPUs (AMD EPYC).", "PBEsol+U DFPT permittivity and Born charges with their ground state (20 atoms, 80 k-points, further k-points of its own for the field's response, spin-polarised): 45 s on 16 vCPUs (AMD EPYC).", "phono3py and FourPhonon, phonon Boltzmann transport with three-phonon scattering and randomly sampled four-phonon processes, after a fit of force constants to given forces (10 atoms, 1,089 three-phonon q-points): 3.9 min on 16 vCPUs (AMD EPYC).", "Together these used 9.4 vCPU-hours."]}}